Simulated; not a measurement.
{"formula": "C17H12ClN3O5", "space_group": "P-1", "property": "effective masses", "method": {"name": "r²SCAN+rVV10 without spin–orbit coupling or phonons, as the bare bands' conductivity masses, averaged over each edge's carriers at 300 K", "program": "The DFT code and BoltzTraP2 26.3.1"}, "notes": ["A carrier's mass is the harmonic mean over directions.", "The distance to the next band is the least at one k-point, among the states within 0.1 eV of the edge.", "A density-of-states mass gives the effective density of states at 300 K, and can lie under the conductivity mass where a band isn't parabolic.", "Values are capped at 50 mₑ. A heavier mass is only rough, and the interpolation's noise can make it far too light.", "Coordinates of k are in the reciprocal axes of the conventional cell.", "The remaining notes are on the crystal's structure and ground state.", "In a crystal of molecules, the gap in r²SCAN+rVV10 was typically 35 to 45% narrower than by G₀W₀ in our tests."], "caution": "The crystal's structure or ground state is in some doubt; see the notes after the results.", "values": {"electron_mass_mₑ": 25, "electron_masses_by_direction_mₑ": {"at 25° from [101]": 15, "at 11° from [1−1−1]": 27, "at 21° from b": "over 50"}, "electron_density_of_states_mass_mₑ": 10, "effective_density_of_conduction_states_at_300_K_per_cm3": 8.5e+20, "conduction_bottom_at": "zone-boundary point k = (0.5, 0, 0)", "distance_to_the_next_conduction_band_eV": 0.0, "hole_mass_mₑ": 8.6, "hole_masses_by_direction_mₑ": {"at 23° from the normal to the bc plane": 3.3, "at 4° from [1−1−1]": 27, "at 4° from [01−1]": "over 50"}, "hole_density_of_states_mass_mₑ": 9.3, "effective_density_of_valence_states_at_300_K_per_cm3": 7.2e+20, "valence_top_at": "zone-boundary point k = (−0.5, 0.5, 0.5)", "distance_to_the_next_valence_band_eV": 0.0}, "structure": {"cell": {"a": 8.184, "b": 9.746, "c": 10.885, "alpha": 99.61, "beta": 109, "gamma": 102.38}, "sites": [["C", "2i", 0.0142, 0.0745, 0.2905], ["C", "2i", 0.0859, 0.0953, 0.1912], ["C", "2i", 0.1126, 0.1374, 0.4232], ["C", "2i", 0.1816, 1.0031, 0.7463], ["C", "2i", 0.1704, 0.6993, 0.9359], ["C", "2i", 0.243, 0.77, 0.0715], ["C", "2i", 0.2821, 0.7132, 0.8633], ["C", "2i", 0.2969, 0.2269, 0.4866], ["C", "2i", 0.3383, 0.4631, 0.0987], ["C", "2i", 0.3538, 0.5765, 0.3917], ["C", "2i", 0.3476, 0.3365, 0.6054], ["C", "2i", 0.3935, 0.6921, 0.5012], ["C", "2i", 0.423, 0.8496, 0.1379], ["C", "2i", 0.434, 0.2124, 0.4389], ["C", "2i", 0.4652, 0.1401, 0.9362], ["C", "2i", 0.4822, 0.5655, 0.3334], ["C", "2i", 0.4618, 0.7937, 0.9256], ["H", "2i", 0.0342, 0.1222, 0.4857], ["H", "2i", 0.0324, 0.6316, 0.8896], ["H", "2i", 0.2071, 0.3944, 0.2792], ["H", "2i", 0.216, 0.0662, 0.9449], ["H", "2i", 0.2213, 0.4985, 0.1012], ["H", "2i", 0.2273, 0.659, 0.757], ["H", "2i", 0.294, 0.3562, 0.0301], ["H", "2i", 0.2894, 0.7042, 0.5397], ["H", "2i", 0.4242, 0.5418, 0.0691], ["H", "2i", 0.4049, 0.1229, 0.3538], ["H", "2i", 0.4521, 0.1967, 0.1316], ["H", "2i", 0.4767, 0.8985, 0.2444], ["O", "2i", 0.0705, 0.365, 0.592], ["O", "2i", 0.1954, 0.4724, 0.3414], ["O", "2i", 0.2562, 0.3579, 0.784], ["O", "2i", 0.2432, 1.0044, 0.6577], ["O", "2i", 0.4402, 0.448, 0.2299], ["N", "2i", 0.1436, 0.1173, 0.11], ["N", "2i", 0.2145, 0.3547, 0.6647], ["N", "2i", 0.2803, 0.0664, 0.8789], ["Cl", "2i", 0.1063, 0.7485, 0.1644]], "relaxed_in": "r²SCAN+rVV10", "starting_structure": "a measured one from the Crystallography Open Database"}, "ground_state": {"method": "r²SCAN+rVV10", "program": "dft", "energy_above_hull_meV_per_atom": 397, "magnetic_order": "none"}, "notes_on_the_results": {"notes": ["Electrons, whose edge lies at the zone-boundary point k = (0.5, 0, 0): 15.3 mₑ at 25° from [101], 27.4 at 11° from [1−1−1] and 55 at 21° from b, with a harmonic mean of 25.0. Their density-of-states mass, with all bands and valleys, is 10.5 mₑ. At the edge's own wavevector, the next band lies 0.08 eV higher. Among the states within 0.1 eV of the edge, that vertical distance falls to zero.", "The valence band comes within 0.02 eV of its top at the zone-boundary point k = (0.5, 0, 0) too.", "Holes, whose edge lies at the zone-boundary point k = (−0.5, 0.5, 0.5): 3.31 mₑ at 23° from the normal to the bc plane, 26.7 at 4° from [1−1−1] and 92 at 4° from [01−1], with a harmonic mean of 8.57. Their band comes within 0.02 eV of that edge at the zone-boundary point k = (0.5, 0, 0), where the gap counts as direct. Their density-of-states mass, with all bands and valleys, is 9.34 mₑ. At the edge's own wavevector, the next band lies 0.20 eV lower. Among the states within 0.1 eV of the edge, that vertical distance falls to zero.", "The remaining notes are on the crystal's structure and ground state.", "The crystal's relaxation moved far from the starting structure."], "on_the_method": {"known_error": "We have no test on crystals of molecules or on bands as narrow as its electrons' and holes', whose masses depend strongly on the functional, and whose real carriers often hop as small polarons."}}, "run_times": {"this_property": ["r²SCAN+rVV10 single point with band energies, 6 runs (76 atoms, 12 k-points): from 8 s (bands at 1 k-point) to 3.9 min (bands at 320 k-points) on 16 vCPUs (Intel Xeon), summing to 9.2 min.", "BoltzTraP2, band interpolation and Boltzmann transport (76 atoms, 8 bands, 552 irreducible k-points): 6 s on 4 vCPUs (AMD EPYC).", "Together these used 2.5 vCPU-hours."]}}